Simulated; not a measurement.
{"formula": "ZnSiAs2", "space_group": "I-42d", "property": "surface energy and band edges", "of": {"face": "(1 1 0)", "termination": "ZnSiAs2, with ZnSiAs2 at 1.98 Å beneath it as cut"}, "method": {"name": "r²SCAN on a slab, with HSE06 for the band edges that are marked so", "program": "dft", "known_error": "In our tests on ten faces, ionisation energies were on average 0.4 eV off in HSE06 and 0.8 in r²SCAN, and up to 1.1 and 1.7 too low (MgO), and seven faces' affinities 0.3 and 0.4 eV off on average, and up to 0.9 and 1.2; the surface energy is untested."}, "notes": ["The band edges are the crystal's own, and leave out the face's states in the gap.", "The cut breaks 4.6 Si–As (2.37 Å) and 4.6 Zn–As (2.45 Å) bonds per nm², for the two new faces together.", "The slab is bare and stoichiometric. A learned potential (PET-OMat) chose its cut and starting positions, from which r²SCAN relaxed it, with its middle held. A reconstruction may have been missed.", "The remaining notes are on the crystal's structure and ground state.", "The gap in r²SCAN is typically 20 to 30% too narrow, by our tests."], "values": {"surface_energy_J_per_m2": 0.77, "ionisation_energy_eV": 5.19, "electron_affinity_eV": 3.76, "ionisation_energy_hse06_eV": 5.4, "electron_affinity_hse06_eV": 3.63, "gap_at_face_eV": 0.68, "empty_surface_states_below_conduction_bottom_eV": 0.75, "tensile_surface_stress_averaged_over_directions_N_per_m": 0.8, "outer_atoms_move_out_from_slab_middle_A": {"As": {"least": 0.11, "greatest": 0.35}, "Si": -0.47, "Zn": -0.42}}, "structure": {"cell": {"a": 5.606, "c": 10.926}, "sites": [["Zn", "4a", 0, 0, 0], ["Si", "4b", 0, 0, 0.5], ["As", "8d", 0.2628, 0.25, 0.125]], "relaxed_in": "r²SCAN", "starting_structure": "a calculated one from the Materials Project", "slab": {"atoms": 40, "thickness_A": 19.8, "surface_cell": {"a": 6.75, "b": 6.75, "gamma": 108.1}}}, "ground_state": {"method": "r²SCAN", "program": "dft", "energy_above_hull_meV_per_atom": 0, "magnetic_order": "none"}, "run_times": {"this_property": ["The learned potential PET-OMat, first guess at the structure, which DFT may not use (8 atoms): 8 s on 4 vCPUs (AMD EPYC).", "The learned potential PET-OMat, screening and relaxations of candidate slabs, 3 runs (at most 128 atoms): from 46 s (1 face) to 2.8 min (13 faces) on 16 vCPUs (Intel Xeon), summing to 4.4 min.", "r²SCAN relaxation in a fixed cell, 6 runs (cell with vacuum): from 65 s (24 atoms, 9 k-points, 3 steps) to 12 min (64 atoms, 8 k-points, 5 steps) on 16 vCPUs, summing to 31 min.", "r²SCAN single point, 9 runs: from 10 s (8 atoms, 80 k-points) to 6.5 min (8 atoms, 1,170 k-points) on 4 vCPUs, summing to 18 min.", "r²SCAN single point, 11 runs: from 28 s (40 atoms, 12 k-points, cell with vacuum) to 7.2 min (40 atoms, 90 k-points, cell with vacuum) on 16 vCPUs, summing to 25 min.", "r²SCAN single point with band energies, 3 runs (cell with vacuum): from 3.6 min (40 atoms, 9 k-points, bands at 20 k-points) to 28 min (80 atoms, 8 k-points, bands at 18 k-points) on 16 vCPUs, summing to 35 min.", "r²SCAN single point with band energies, 2 runs (8 atoms, bands at 1 k-point): 11 s (5×5×5 k-mesh) and 16 s (75 k-points) on 4 vCPUs (Intel Xeon).", "HSE06 single point with band energies (8 atoms, 5×5×5 k-mesh, bands at 3 k-points): 1.8 min on 16 vCPUs (Intel Xeon).", "HSE06 single point, 3 runs (cell with vacuum): from 4.1 min (24 atoms, 4 k-points) to 55 min (48 atoms, 3 k-points) on 16 vCPUs, summing to 1.9 h.", "Together these used 57 vCPU-hours.", "These runs were for 5 cuts of its faces together."]}}